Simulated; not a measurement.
{"formula": "Ba2VO4", "space_group": "P2_1/c", "property": "effective masses", "method": {"name": "r²SCAN+U without spin–orbit coupling or phonons, as the bare bands' conductivity masses, averaged over each edge's carriers at 300 K", "program": "The DFT code and BoltzTraP2 26.3.1"}, "notes": ["A carrier's mass is the harmonic mean over directions.", "The distance to the next band is the least at one k-point, among the states within 0.1 eV of the edge.", "A density-of-states mass is that of one band with both spins which would hold as many carriers.", "The moments are held in their order, which a real crystal may have lost at 300 K. Another order, even of nearly the same energy, can halve or double a heavy mass.", "These masses can depend strongly on the U, and with the same U two codes differed by a quarter in one of our tests. Real carriers in such a crystal may hop as small polarons, which are left out.", "Coordinates of k are in the reciprocal axes of the conventional cell.", "The remaining notes are on the crystal's structure and ground state.", "r²SCAN+U can choose the wrong magnetic order, or give one to a crystal that really has none.", "A U can give moments to a compound with one d electron that really has none, as it does the metal SrVO₃, and VO₂, whose ions really pair."], "caution": "Some of these results are doubtful; see the notes after them.", "structure": {"cell": {"a": 6.128, "b": 7.69, "c": 11.645, "beta": 117.86}, "sites": [["Ba", "4e", 0.0266, 0.0043, 0.3029], ["Ba", "4e", 0.3154, 0.6564, 0.575], ["V", "4e", 0.3401, 0.2193, 0.5816], ["O", "4e", 0.142, 0.178, 0.1352], ["O", "4e", 0.2468, 0.174, 0.9268], ["O", "4e", 0.2904, 0.5078, 0.0824], ["O", "4e", 0.3357, 0.7405, 0.3313]], "relaxed_in": "r²SCAN+U (U = 1 eV on V)", "starting_structure": "a calculated one from the Materials Project"}, "values": {"electron_mass_mₑ": 6.1, "electron_masses_by_direction_mₑ": {"along b": 2.5, "at 22° from a": 15, "at 22° from the normal to the ab plane": 30}, "electron_density_of_states_mass_mₑ": 5.9, "effective_density_of_conduction_states_at_300_K_per_cm3": 3.6e+20, "conduction_bottom_at": "near k = (0.2, 0, −0.2)", "distance_to_the_next_conduction_band_of_its_spin_eV": 0.0, "distance_to_the_conduction_bottom_of_the_other_spin_eV": 0.59, "hole_mass_mₑ": 20, "hole_masses_by_direction_mₑ": {"along b": 12, "at 20° from the normal to the bc plane": 22, "at 20° from c": 42}, "hole_density_of_states_mass_mₑ": 13, "effective_density_of_valence_states_at_300_K_per_cm3": 1.2e+21, "valence_top_at": "near k = (0.33, 0.42, −0.56)", "distance_to_the_next_valence_band_of_its_spin_eV": 0.0, "distance_to_the_valence_top_of_the_other_spin_eV": 2.99}, "ground_state": {"method": "r²SCAN+U", "program": "dft", "energy_above_hull_meV_per_atom": 0, "magnetic_order": "ferromagnetic", "kind_of_order_is_decided_in_this_method": false}, "notes_on_the_results": {"notes": ["HSE06 puts the conduction bottom at Γ, so the electrons' masses may differ from these.", "The gap of these bands, 1.02 eV, is well under HSE06's, 2.56, but HSE06 can overstate the gaps of such compounds, so either may be the nearer.", "The remaining notes are on the crystal's structure and ground state.", "The lowest calculated mixture of competing phases rests on the fitted energy of V, with which that metal's compounds are usually off by 0.1 eV for each of its atoms, and seldom by over 0.3. Alloys and other metal-rich compounds of V are left out in r²SCAN+U, and one of them might lower the mixture.", "The magnetic order is undecided, since the lowest states are too close to rank with confidence.", "The gap depends on the order: in r²SCAN+U and on the same k-points, another state, with opposed spins and no net moment, has a gap that is 0.11 eV wider."], "on_the_method": {"known_error": "We have no test on magnets or on bands as narrow as its electrons' and holes', whose masses depend strongly on the functional and the U, and whose real carriers often hop as small polarons."}}, "run_times": {"this_property": ["r²SCAN+U single point with band energies, 6 runs (28 atoms, 96 k-points, spin-polarised): from 63 s (bands at 2 k-points) to 7.2 min (bands at 320 k-points) on 16 vCPUs, summing to 23 min.", "BoltzTraP2, band interpolation and Boltzmann transport (28 atoms, 8 bands, 492 irreducible k-points): 4 s on 4 vCPUs (AMD EPYC).", "Together these used 6.1 vCPU-hours."]}}